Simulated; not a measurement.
{"formula": "CaMgAu2Zn2", "space_group": "P-3m1", "property": "Mössbauer parameters", "of": {"nucleus": "197Au"}, "method": {"name": "r²SCAN", "program": "dft", "known_error": "Those of linear gold(I) were 11 to 38% too small, and those of square-planar gold(III) up to 1.9 mm/s off, most of all where the measured one is near zero."}, "notes": ["Spin–orbit coupling is left out, which can move the gradients at and beside Au. In our tests it moved some heavy elements' by next to nothing, and Bi's in Bi₂Se₃ by over half.", "The line was fitted to shifts from −1.47 to +2.45 mm/s, so one outside that range may be further off."], "values": {"sites": {"Au": {"isomer_shift_mm_per_s": null, "quadrupole_splitting_mm_per_s": 2.35, "Vzz_1e21_V_per_m2": 22.2, "asymmetry": 0, "Vzz_axis": "along c (towards a neighbouring Zn)"}}}, "structure": {"cell": {"a": 4.468, "c": 6.772}, "sites": [["Ca", "1a", 0, 0, 0], ["Mg", "1b", 0, 0, 0.5], ["Au", "2d", "1/3", "2/3", 0.2881], ["Zn", "2d", "1/3", "2/3", 0.7025]], "relaxed_in": "r²SCAN", "starting_structure": "a calculated one from the Alexandria database"}, "ground_state": {"method": "r²SCAN", "program": "dft", "energy_above_hull_meV_per_atom": 0, "magnetic_order": "none"}, "notes_on_the_results": {"notes": ["The parameters are for atoms at rest. Velocities are for the γ ray of 77.3 keV. The splitting has the sign of eQVzz, for the ground level's tabulated quadrupole moment Q of +547 mb (Stone, IAEA, INDC(NDS)-0833, 2021).", "At Au the isomer shift comes out as +5.37 mm/s.", "By Löwdin's projections in the DFT code, Au's d orbitals hold 9.77 electrons, and dxy + dx²−y² − (dxz + dyz)/2 − dz² is −0.03, with z along the axis of Vzz. These counts move charge from anions to cations, so they compare only between sites with like neighbours, and to about 0.03 electron. A positive imbalance makes Vzz more positive, but uneven p orbitals, which aren't counted, often outweigh it.", "The isomer shift is against a source in Pt, from the density at the nucleus by a straight line that is fitted to the measured shifts of 12 sites. It misses those by nearly a fifth of their range, so the shift isn't given as a value."]}, "run_times": {"this_property": ["r²SCAN single point with electric field gradients (6 atoms, 3,600 k-points): 45 s on 4 vCPUs (Intel Xeon).", "r²SCAN single point with electric field gradients on a coarser k-mesh as a check (6 atoms, 1,960 k-points): 22 s on 4 vCPUs (Intel Xeon).", "r²SCAN single point (6 atoms, 972 k-points): 17 s on 4 vCPUs (AMD EPYC).", "Together these used 5.6 vCPU-minutes."]}}